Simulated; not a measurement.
{"formula": "TlTa(PO4)2", "space_group": "P-3m1", "property": "Bader charges", "method": {"name": "r²SCAN, with Bader's analysis of the density", "program": "our DFT code", "known_error": "In our tests on over 100 crystals, our DFT code's and VASP's mean charges of an element differed by 0.01 e in the median, and by about 0.3 e at most, in perchlorates, where our DFT code's match a calculation with all the electrons."}, "notes": ["Sites are numbered by element in the order of the structure's list, and are given only where an element's atoms differ by 0.05 e or more.", "A Bader charge is not an oxidation state: in a salt it's usually smaller, and in an alloy it also counts how the atoms share the space.", "Our own script averages the atoms' charges, and gives any maximum of the density on a bond between two like atoms of a non-metal or metalloid to those atoms.", "The values leave out spin–orbit coupling.", "The remaining notes are on the crystal's structure and ground state.", "In a wide-gap oxide of Ti, V, Nb, Ta, Mo or W, the gap in r²SCAN is typically 0 to 15% below the measured edge of absorption, by our tests."], "caution": "The crystal's structure or ground state is in some doubt; see the notes after the results.", "values": {"mean_charges_e": {"Tl": 0.89, "Ta": 3.18, "P": 3.9, "O": -1.48}, "charges_of_unlike_sites_e": {"O1": -1.53, "O2": -1.47}, "mean_basin_volumes_Å3": {"Tl": 31.9, "Ta": 8.8, "P": 2.9, "O": 16.8}}, "structure": {"cell": {"a": 5.208, "c": 8.229}, "sites": [["Tl", "1a", 0, 0, 0], ["Ta", "1b", 0, 0, 0.5], ["P", "2d", "1/3", "2/3", 0.2859], ["O", "2d", "1/3", "2/3", 0.1063], ["O", "6i", 0.1751, 0.8249, 0.3602]], "relaxed_in": "r²SCAN", "starting_structure": "a calculated one from the Materials Project"}, "ground_state": {"method": "r²SCAN", "program": "our DFT code", "energy_above_hull_meV_per_atom": 8, "magnetic_order": "none"}, "notes_on_the_results": {"notes": ["The basins leave out 7% of the cell, where the density is under 0.001 electrons per bohr³.", "The remaining notes are on the crystal's structure and ground state.", "The crystal lies 8 meV per atom above another structure of this formula, one from OQMD in space group C2/m."]}, "run_times": {"this_property": ["Our DFT code, r²SCAN single point with Bader charges (12 atoms, 240 k-points): 29 s on 4 vCPUs (Intel Xeon)."]}}